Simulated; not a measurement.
{"formula": "KCe2Cl6", "space_group": "C2/c", "property": "orbital make-up of the electronic states", "method": {"name": "r²SCAN+U (U = 1 eV on Ce), with Löwdin's projections of the states", "program": "dft", "known_error": "We haven't tested it with a U on an f shell, and without a U another choice of orbitals often changes a share by 10 to 60% of itself, and typically moves a centre by 0.1 eV, or by 0.3 for an early metal's d and 0.7 for a metal's p."}, "notes": ["The DFT code projects the states on free atoms' orbitals, made orthogonal by Löwdin's method, and our own script averages over energy, so counts and shares are approximate.", "A shell's centre is the mean energy of the middle 80% of its filled states, over all its element's atoms, and its marks are the means around their 10% and 90% points. Its count includes its share of the bonds, so a formally empty shell has one too.", "Energies are from the valence-band top, and states are counted down to −12 eV, or −17 for K 3p, Ce 5d and Cl 3p. A shell may have gaps between its marks, so its centre is a mean and needn't be a level. Weight in a distant band can pull a mark far out, and the centre too.", "The U lowers the filled states of the shell that it acts on and raises the empty ones, so these figures depend on its size.", "The shares of the highest filled and the lowest empty state are means over any states that are degenerate with them. Those within 0.3 eV can differ, since a flatter band nearby can outweigh that state.", "The rest of the states lies in shells that aren't named, such as most elements' outer s, or in no orbital, as between the atoms. Most metals' empty p shells aren't projected on, so their neighbours' counts and shares take in part of that weight.", "The d shell of Ce is wide enough to take in part of the neighbours' states, so its weight in the filled states can be too high.", "These states are calculated without spin–orbit coupling, which would split Ce 4f.", "The remaining notes are on the crystal's structure and ground state.", "In our tests on UO₂, CeO₂ and CeF₃, the gap in r²SCAN+U was about 1 to 3 eV too narrow (against the measured gaps in Chen and Kaltsoyannis, J. Phys. Chem. C 126, 11426, 2022; Lukens et al., Chemical Science, 2023; and Itoh et al., Journal of Luminescence, 2009).", "r²SCAN+U can choose the wrong magnetic order, or give one to a crystal that really has none."], "caution": "The crystal's structure or ground state is in some doubt; see the notes after the results.", "values": {"filled_shells": {"K 3p": {"electrons_per_atom": 5.8, "centre_eV": -15.91, "lower_mark_eV": -16.0, "upper_mark_eV": -15.8}, "Ce 5d": {"electrons_per_atom": 1.2, "centre_eV": -5.8, "lower_mark_eV": -6.8, "upper_mark_eV": -2.0}, "Ce 4f": {"electrons_per_atom": 1.4, "centre_eV": -0.83, "lower_mark_eV": -2.3, "upper_mark_eV": 0.0}, "Cl 3p": {"electrons_per_atom": 5.5, "centre_eV": -5.6, "lower_mark_eV": -6.6, "upper_mark_eV": -4.8}}, "shares_within_0.3_eV_of_the_valence_band_top_percent": {"Ce 4f": 70, "Ce 5d": 25, "Cl 3p": 3, "the rest": 2}, "shares_within_0.3_eV_of_the_conduction_band_bottom_percent": {"Ce 4f": 84, "Ce 5d": 12, "Cl 3p": 3, "the rest": 1}, "shares_of_the_highest_filled_state_percent": {"Ce 4f": 82, "Ce 5d": 15, "Cl 3p": 1, "the rest": 2}, "shares_of_the_lowest_empty_state_percent": {"Ce 4f": 94, "Ce 5d": 4, "Cl 3p": 1, "the rest": 1}}, "structure": {"cell": {"a": 17.216, "b": 8.957, "c": 7.994, "beta": 103.61}, "sites": [["K", "4e", 0, 0.1635, 0.25], ["Ce", "8f", 0.2431, 0.0047, 0.8717], ["Cl", "8f", 0.1182, 0.0011, 0.0584], ["Cl", "8f", 0.1712, 0.3133, 0.3379], ["Cl", "8f", 0.1735, 0.3165, 0.8331]], "relaxed_in": "r²SCAN+U (U = 1 eV on Ce)", "starting_structure": "a calculated one from the Alexandria database"}, "ground_state": {"method": "r²SCAN+U", "program": "dft", "energy_above_hull_meV_per_atom": 0, "magnetic_order": "antiferromagnetic", "kind_of_order_is_decided_in_this_method": false}, "notes_on_the_results": {"notes": ["The highest energy at which K 3p holds most of the states is −15.79 eV, and the next band begins 8.80 eV above that.", "The remaining notes are on the crystal's structure and ground state.", "The lowest calculated mixture of competing phases rests on the fitted energy of Ce, with which that metal's compounds are usually off by 0.1 eV for each of its atoms, and seldom by over 0.3. Alloys and other metal-rich compounds of Ce are left out in r²SCAN+U, and one of them might lower the mixture.", "The magnetic order is undecided, since the states that were compared may fill their orbitals differently.", "A distortion to a lower symmetry strains the crystal by up to 0.5% and shifts atoms by up to 0.07 Å, which is averaged out in the structure that is given.", "The electrons with a U may settle in several states, and this is the lowest that a search found in this cell."]}, "run_times": {"this_property": ["r²SCAN+U single point with density of states (36 atoms, 36 k-points, 210-point k-mesh for the density of states, spin-polarised): 52 min on 16 vCPUs (Intel Xeon)."]}}